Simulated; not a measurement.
{"step": "Al(CH3)3* → Al(CH3)2* + CH3*", "covered_by": "Br*, 10 in the cell, or 7.2 a nm²", "face": "Al₃Ta(110)", "about": "Part of a network of reactions for the thermal atomic layer deposition of Al3Ta on itself. The slab was cut from the crystal at rev-vdW-DF2's lattice (a = 3.846, c = 8.550 Å), and is 8.1 Å thick, with its lowest 57% of atoms held and Al outermost. In rev-vdW-DF2 it had the lowest surface energy of 23 endings of 9 low-index faces that aren't polar, each in its smallest cell, at chemical potentials midway between those of the film's equilibria with its two neighbouring solids. In rev-vdW-DF2's tests of this slab with Cl, CO and an adatom, a finer k-mesh than the energies' moved an energy of adsorption by up to 0.01 eV (0.7%), a wider cell (where the site was the same) by 0.01 eV (0.6%), and more held layers by 0.04 eV (2.3%), where the percentages are of those energies' mean size.", "method": "Plane-wave PAW DFT in our DFT code. rev-vdW-DF2 made the structures and vibrations, from starts that learned potentials proposed, and r²SCAN+rVV10, optB88-vdW and RPBE are single points on those structures. optB88-vdW is close kin to rev-vdW-DF2, so their agreement shows little. RPBE has no dispersion, so it binds large fragments too weakly, to the slab and to each other. A star marks what is adsorbed. Energies are electronic, with no zero-point energy unless they say so. PET-MAD ran with D3 dispersion. The slab is Al66Ta18, with its lowest 48 atoms held, in a cell of 1.40 nm² by 27.5 Å, with a dipole correction. Its k-mesh is 2×2 shifted for structures and 3×3 for energies, which are extrapolated from a Gaussian smearing of 0.2 eV. Each energy had a search for lower electronic states. rev-vdW-DF2's also tested for a magnet, and the other methods have spin only where it found one. In a bond or a structure the slab's atoms are marked (s) and the layer's (l), and z is from the slab's highest atom under the layer alone. Atoms count as bonded within 1.22 times the sum of their covalent radii plus 0.1 Å, and hollows of different stacking aren't told apart. Wavenumbers are with the slab held still, so by the reduced mass the stretch of a bond to one of its atoms is too low, by up to about half where that atom is much the lighter. The layer is held still too, so the stretch of a heavy atom's bond to one of its light atoms can be several times too low. The layer's copies are spectators, and whatever the equation names is added to them. Every structure has that same count, which stay whole on the slab but are arranged anew, and its energy is taken against the layer alone, as its own search arranged it, which needn't be the lowest way. What is added can squeeze the spectators into the rest of a small cell, which can cost more than on a wide face at this coverage. Only a metal atom that is added, bare or in a complex, may bond to spectators, and not if one of its ligands is their like. Any other bond to one counts as another species, and so as another step. Whether such a layer would form, or last at a process's temperature, isn't tested here. Each reactant and product is at its lowest found, in a cell of its own with the whole layer. But Al(CH3)3* was sought by landing the free molecule, so a lower form may lie behind a barrier. A path may pass through such a form, and the values still count from the given one.", "the_layer_alone_in_rev-vdW-DF2": {"copies_by_their_bonds": {"Br to 2 Al": 8, "Br to 2 Al and 1 Ta": 1, "Br to 1 Al": 1}, "it_rebuilds_the_face": "It moves atoms of the slab by up to about 1.6 Å."}, "search": "The learned potential PET-MAD began 18 scans and 40 guesses with the bonds half made, tried tops in 80 further arrangements of the spectators, and refined the lowest. A further search put DFT's top on the clean face among the spectators. DFT tried only the lowest few paths, and a lower one may exist. Moves between sites, of the spectators too, are taken to be faster than the step.", "known_errors": ["Against 15 barriers of small molecules on Ru, Rh, Ir and NiAl, derived from measurements (three are those of functionals that match molecular beams, one of them RPBE), the mean absolute error was 0.41 eV (46% of the mean size) in rev-vdW-DF2, 0.50 (55%) in r²SCAN+rVV10, 0.35 (39%) in optB88-vdW and 0.16 (18%) in RPBE. On average rev-vdW-DF2 put the 7 from the gas 0.56 eV (77%) too low, the 5 splittings on the surface 0.29 eV (31%) too low and the 3 recombinations 0.28 eV (22%) too high. In rev-vdW-DF2, 29 differences between them of over 0.2 eV (0.87 on average) were 58% off, and 86% had the right sign. So rev-vdW-DF2 missed our pass mark (0.2 eV and 25%, with differences under 50% off and 85% right in sign). RPBE met it. Trends between faces are barely tested. No measured case had a halogen, a precursor or a large ligand, or was on Mo or a silicide.", "In all 26 whole reactions that were checked against tabulated enthalpies (of metal halides, carbonyls and RuO₄), all four methods put the way from the gaseous precursor to the film too far uphill, by a mean 1.6 to 1.9 eV a molecule (47% to 57% of the mean size). Their spread doesn't show this error, and how it's shared among the steps is unknown.", "That check is of clean faces. Among spectators only two values were checked, water's binding among O on Ru and CO's barrier to burning among O on Rh (with 0.44 of a layer, against the measured 0.5), and the mean absolute error was 0.18 eV (20% of the mean size) in rev-vdW-DF2, 0.33 (37%) in r²SCAN+rVV10, 0.18 (21%) in optB88-vdW and 0.27 (30%) in RPBE. These are too few for a pass.", "A lower arrangement may exist. A fragment that is no step's reactant has seldom had such a start.", "Of 161 random states and tops on covered faces, a search twice as long from another seed found one lower by over 0.1 eV for 29 (18%), by 1.12 eV at most, and only a higher one for 25. It found one for 1 of the 2 that had none.", "In 14 random cases with no spin in the narrower cells, VASP's r²SCAN+rVV10 gave the saddles' heights over their two ends within 0.008 eV of this program's on average (1.0% of their mean size), and 0.04 eV at worst."], "outcome": "The top is a saddle that was converged on DFT's forces, with a negative curvature along its mode. DFT relaxations from its two sides gave the structures before and after it. Those could stop at 0.05 eV/Å, so either may be a shelf and no true minimum.", "top_above_the_reactants_eV": {"covered": {"rev-vdW-DF2": 0.5, "r²SCAN+rVV10": 0.56, "optB88-vdW": 0.48, "RPBE": 0.46, "range": "0.10 eV, 20% of their mean size (0.08 eV without RPBE)"}, "clean": {"rev-vdW-DF2": 0.31, "r²SCAN+rVV10": 0.38, "optB88-vdW": 0.29, "RPBE": 0.27}}, "top_above_the_free_molecule_eV": {"covered": {"rev-vdW-DF2": -0.07, "r²SCAN+rVV10": -0.12, "optB88-vdW": -0.21, "RPBE": 0.83, "range": "1.04 eV, 338% of their mean size (0.14 eV without RPBE)", "signs": "differ, but only by RPBE's"}, "clean": {"rev-vdW-DF2": -0.87, "r²SCAN+rVV10": -1.01, "optB88-vdW": -0.83, "RPBE": 0.01}}, "top_above_the_products_eV": {"covered": {"r²SCAN+rVV10": 1.21, "RPBE": 1.1}, "clean": {"rev-vdW-DF2": 0.13, "r²SCAN+rVV10": 0.04, "optB88-vdW": 0.17, "RPBE": 0.26}}, "reaction_energy_eV": {"covered": {"r²SCAN+rVV10": -0.65, "optB88-vdW": -0.68, "RPBE": -0.63, "signs": "agree"}, "clean": {"rev-vdW-DF2": 0.18, "r²SCAN+rVV10": 0.34, "optB88-vdW": 0.12, "RPBE": 0.01}}, "rise_of_the_top_from_the_clean_face_eV": {"rev-vdW-DF2": 0.79, "r²SCAN+rVV10": 0.89, "optB88-vdW": 0.62, "RPBE": 0.82, "range": "0.27 eV, 35% of their mean size (0.27 eV without RPBE)", "signs": "agree"}, "rates": {"about": "By transition-state theory, at kT/h over the highest in free energy of the top and the two sides, with no tunnelling, diffusion or count of equivalent paths. Where two fragments meet, a constant is per site, and is to be multiplied by both coverages. The adsorbate's atoms vibrate harmonically on a rigid slab, with imaginary modes and those under 50 cm⁻¹ raised to that, which understates the entropy of what is loosely bound. They leave out the layer's own vibrations and the entropy of its arrangements.", "°C": [200, 300, 400], "forward": {"rev-vdW-DF2_zero_point_change_to_the_top_eV": 0.02, "rev-vdW-DF2_prefactor_over_the_top_at_300_°C_per_s": "2.4e+11", "log10_rate_constant_per_s": {"rev-vdW-DF2": [5.9, 6.8, 7.5], "r²SCAN+rVV10": [5.3, 6.3, 7.1], "optB88-vdW": [6.1, 7.0, 7.6], "RPBE": [6.2, 7.1, 7.7], "range": [0.9, 0.8, 0.6], "range_without_RPBE": [0.8, 0.7, 0.5]}}, "backward": {"rev-vdW-DF2_zero_point_change_to_the_top_eV": 0.0, "rev-vdW-DF2_prefactor_over_the_top_at_300_°C_per_s": "7.0e+11", "log10_rate_constant_per_s": {"rev-vdW-DF2": [-0.5, 1.6, 3.1], "r²SCAN+rVV10": [-1.0, 1.2, 2.8], "optB88-vdW": [-0.5, 1.7, 3.2], "RPBE": [0.2, 2.2, 3.6], "range": [1.2, 1.0, 0.8], "range_without_RPBE": [0.5, 0.5, 0.4]}}, "from_the_gas": {"about": "Of an ideal gas that is trapped at every collision, and then either leaves or takes this step, on 15 sites a nm². It assumes a free way to where the path begins, which may be a ready hole in the layer, so the real chance may be orders of magnitude lower.", "collisions_per_site_and_s_at_10_Pa": [9500.0, 8600.0, 8000.0], "log10_chance_per_collision_if_the_way_in_is_free": {"rev-vdW-DF2": [-6.5, -6.4, -6.3], "r²SCAN+rVV10": [-6.0, -6.0, -6.0], "optB88-vdW": [-5.0, -5.2, -5.3], "RPBE": [-16.1, -14.3, -13.0], "range": [11.1, 9.1, 7.7], "range_without_RPBE": [1.5, 1.2, 1.0]}}}, "in_rev-vdW-DF2": {"apart": {"Al(CH3)3*": "C to 1 Al; Al to a spectator's Br", "Al(CH3)2*": "it lies clear of the slab; Al to a spectator's Br (×2)", "CH3*": "C to 1 Al"}, "along_the_path": {"before": {"eV_against_the_top_on_the_structures_mesh": -0.5, "parting_Al1–C10_Å": 2.16, "bonded": "C to 1 Al; Al to a spectator's Br"}, "top": {"eV_against_the_top_on_the_structures_mesh": 0.0, "parting_Al1–C10_Å": 2.81, "bonded": "C to 1 Al; Al to a spectator's Br (×2)"}, "after": {"eV_against_the_top_on_the_structures_mesh": -0.57, "parting_Al1–C10_Å": 4.07, "bonded": "C to 1 Al; Al to a spectator's Br (×2)"}}, "at_the_top": {"bonds_to_the_slab_Å": {"C10–Al(s)": [2.02]}, "own_bonds_Å": {"Al1–C2": 1.96, "Al1–C6": 1.96}, "bader_charge_e": 0.08, "bader_charges_e": {"Al1": 2.19, "C2": -0.72, "C6": -0.71, "C10": -0.7}, "work_function_eV": {"the_layer_alone": 5.19, "with_it": 4.81}, "wavenumbers_cm-1": "70i 80 96 120 127 140 154 165 190 214 226 275 467 565 596 617 682 688 692 727 733 1063 1178 1185 1363 1386 1396 1397 1402 1409 2913 2928 2932 2997 3002 3018 3024 3027 3053", "to_the_nearest_spectators_Å": ["Al1–Br(l) 2.50", "Al1–Br(l) 2.93", "H11–Br(l) 3.17"], "structure_Å": "Al1 0.00 0.00 3.52; C2 -1.40 0.80 4.64; H3 -1.23 0.48 5.68; H4 -1.35 1.90 4.61; H5 -2.41 0.50 4.34; C6 1.75 -0.38 4.30; H7 2.37 0.53 4.36; H8 2.32 -1.14 3.75; H9 1.61 -0.74 5.33; C10 1.60 0.39 1.24; H11 2.57 0.15 1.69; H12 0.92 -0.46 1.39; H13 1.21 1.33 1.65; Al(s) 1.64 0.57 -0.77; Br(l) -0.72 -2.18 2.51; Br(l) -1.63 1.26 1.44; Br(l) 5.69 -0.11 1.20"}}, "notes": ["Al(CH3)3* is bound differently on the clean face (Al to 2 Al and 1 Ta; C to 1 Al (×2)), so the two faces' values are of unlike states.", "Al(CH3)2* is bound differently on the clean face (Al to 4 Al and 1 Ta), so the two faces' values are of unlike states.", "On the clean face, the saddle's mode hardly changes the reacting Al–C distance, so it's mainly another motion, such as a turn, a slide or an approach to the slab.", "The two faces' tops are bound in unlike ways, so their difference includes a change of path.", "In RPBE the reactant lies above the free molecule at this structure, so barriers and rates from that state mean little there."], "doubts": ["The barrier to getting through the layer from the gas has no estimate here, and may be what limits this step.", "Some of these results are doubtful; see the notes after them."], "notes_on_the_results": {"doubts": ["Al(CH3)3*, with the layer, moves an atom of the slab by about 1.93 Å, so it doesn't simply lie on the face as that was cut.", "In rev-vdW-DF2 2 of 5 starts of Al(CH3)3* on the clean face didn't stay as they were. The lowest of those became Al(CH3)2* + CH3*, 0.03 eV above the given state, which may be short-lived.", "Al(CH3)2*, with the layer, moves an atom of the slab by about 1.58 Å, so it doesn't simply lie on the face as that was cut.", "CH3*, with the layer, moves an atom of the slab by about 2.14 Å, so it doesn't simply lie on the face as that was cut.", "The top, with the layer, moves an atom of the slab by about 1.93 Å, so it doesn't simply lie on the face as that was cut.", "The top is taken against the reactant's rearranged layer too."]}, "run_times": ["a search for a fragment's layers with the learned potential PET-MAD (100 atoms): 2,437 s on 16 vCPUs (AMD EPYC).", "anneals by molecular dynamics, and relaxations with a learned potential, and not DFT (94 atoms): 85 s on one shared H100.", "relaxations with a learned potential, and not DFT (94 atoms): 1 s on one shared H100.", "rev-vdW-DF2 relaxation of a slab in our DFT code, 5 runs (94 atoms): 61 to 128 s each on 16 vCPUs (AMD EPYC).", "rev-vdW-DF2 single point on a slab in our DFT code, with a search for lower electronic states, 6 runs (94 to 107 atoms): 32 to 469 s each on 16 vCPUs (AMD EPYC, Intel Xeon).", "a search for a fragment's poses with the learned potential PET-MAD (97 atoms): 1,366 s on 16 vCPUs (Intel Xeon).", "a search for a step's saddles with the learned potential PET-MAD, 3 runs (97 to 107 atoms): 823 to 2,568 s each on 16 vCPUs (AMD EPYC, Intel Xeon).", "a search for a fragment's poses among spectators with the learned potential PET-MAD (107 atoms): 886 s on 16 vCPUs (AMD EPYC).", "rev-vdW-DF2 search for a saddle and its ends in our DFT code, with the learned potential PET-MAD choosing the steps, 3 runs (107 atoms): 552 to 711 s each on 16 vCPUs (AMD EPYC).", "r²SCAN+rVV10 single point on a slab in our DFT code, with a search for lower electronic states, 3 runs (94 to 107 atoms): 236 to 389 s each on 16 vCPUs (Intel Xeon).", "optB88-vdW single point on a slab in our DFT code, with a search for lower electronic states, 3 runs (94 to 107 atoms): 42 to 98 s each on 16 vCPUs (AMD EPYC, Intel Xeon).", "RPBE single point on a slab in our DFT code, with a search for lower electronic states, 3 runs (94 to 107 atoms): 56 to 68 s each on 16 vCPUs (AMD EPYC, Intel Xeon).", "rev-vdW-DF2 force constants of an adsorbate by finite differences in our DFT code, 3 runs (107 atoms): 608 to 1,162 s each on 16 vCPUs (AMD EPYC, Intel Xeon)."]}